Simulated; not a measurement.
{"film": "amorphous In–Ga–Zn oxide (In:Ga:Zn = 4:2:3)", "defect": "one N in place of an O", "series": "N atoms in place of O in amorphous In–Ga–Zn oxide (In:Ga:Zn = 4:2:3), from site to site", "method": "Plane-wave PAW DFT in our DFT code, at the one k-point (¼, ¼, ¼) and at the film's own fixed lattice. r²SCAN found the structures, with the middle of a smooth cutoff at 330 eV in the searches and then at 540 eV. HSE06, DD-PBE0 and HISS are single points at those structures, at 510 eV. DD-PBE0 has 1/ε∞ = 0.267 of exact exchange, by the film's calculated ε∞, and HISS is a double range-separated hybrid. An even number of electrons was relaxed without spin, and then tested for a lower magnetic state in r²SCAN, but not in the hybrids. \"HSE06, relaxed\" is no single point, but has each structure converged again in HSE06. At each charge DFT relaxed starting structures about the site. Where a first round of those gave a form of the wanted sort, with an even number of electrons, a learned potential proposed more. The lowest form of that sort was taken, which needn't be the lowest in the cell. Where hops were searched, it then settled, step by step, into any lower minimum that it reaches with its charge kept, either over less than 0.2 eV or, if that minimum is no hop away, by a way no higher than its lowest hop. The film wasn't annealed about it. At −1 it's the ion N³⁻ at the chosen O's site, or within 2.5 Å of it. At 0 that N has one hole, and at +1 it's bonded to a neighbouring O, wherever the two then lie. A lone N with two holes, or one that is bonded to several O, wasn't searched. A single hole counts as trapped if two atoms have at least 0.45 of its spin in r²SCAN, by Hirshfeld's moments. r²SCAN tends to spread a hole, and to distort the film too little about it. It may find none where a hybrid would, and the hybrids' single points may bind one too weakly. That, or a missed form, would make the correlation energy U too low. A formation energy has the Fermi level at the same method's conduction edge, counts N from ½N₂ and O from ½O₂ at rest, and has Kumagai and Oba's correction for a charge's images. A level (q/q′) is the Fermi level at which those charges' lowest forms tie. Unless they say otherwise, levels are counted from the same method's conduction edge in the perfect cell, with its atoms at rest, so a positive one is in the band. The valence edge is that cell's highest filled level, and a level under it means that the holes would rather be in the band. Two charges' forms may lie at different places, and what is calculated from both then includes the energy of that move. The edges are from a 2×2×2 mesh through Γ. Electrons that spread over more than a quarter of the atoms are the band's, and give no value. Atoms' charges and spins, lengths and harmonic wavenumbers are r²SCAN's, the last with all but the defect's own atoms held. A free energy adds the ideal gases, those atoms' modes and an O₂'s spin states, less the chosen O's three modes for each O of the film that those atoms include or replace, and no other change in the film's vibrations or edges. To see whether the glass itself had relaxed, each of r²SCAN's forms was undone and relaxed, which can miss a gain. A form one hop away wasn't, and may include one. It's the end of a hop that was recorded, and others may end lower. In, Ga and Zn count as bonded to O, F or N within 2.65, 2.35 and 2.5 Å, and to Cl within 0.35 more. Two anions are bonded within 2.1 Å, or 2.3 with Cl. A metal's count of O leaves out an added O₂. Its bond to O is broken or made if it passes that length by 0.15 Å on both sides. Coordinates are in Å from the middle of the defect's anions, or from the O that has most of a lone hole, as are a form's distances to the chosen site and to other forms. The film's change leaves out any atom that is added or taken out, with its bonds.", "film's_making": "The film is modelled by 6 cubic, periodic and stoichiometric cells of 168 atoms, with no surface and no hydrogen of their own. A learned potential cooled each from a melt, at 10 K/ps from 1,900 to 700 K, at no pressure. 2 more of this film's cells were dropped for beginning to crystallise. r²SCAN relaxed the cells to zero pressure, though a cube keeps a shear stress of about 1 GPa, and aged them: it put a vacancy (neutral, and +2) or a proton at each O, or a hydride beside each metal atom, relaxed, undid that and relaxed again, and kept any form that was over 0.04 eV lower with no O–O or metal–metal bond. A wider search can still find lower ones. A sputtered or ALD film isn't made so, and its structure may differ.", "known_errors": "At 30 sites of ten such defects in three compositions, r²SCAN's search was repeated with up to twice the starts and other random shakes. Of their 55 forms, 51 kept their energy within 0.05 eV. The other four differed by 0.3 to 0.5 eV (20 to 35% of r²SCAN's mean gap), two each way, so a search can miss a lower form. In cells four times as large, relaxed again in r²SCAN at the lower cutoff and with no new search, 55 formation energies moved by 0.13 eV, and 39 levels by 0.12 (root mean squares; both about 9% of that gap). Those of charged added O, of two holes and of two trapped electrons moved by up to 0.5. At the same structures, 16 r²SCAN levels differed in VASP by 0.04 eV, and 47 formation energies by 0.08 (root mean squares; 3 and 6% of that gap). From each method's conduction edge, 27 two-electron levels of added O, and of N, F or Cl in an O's place, lay on average 0.60 eV higher in r²SCAN than in the RPA with G₀W₀'s edge, and 0.42 higher in HSE06 (20 and 14% of G₀W₀'s gap). DD-PBE0's and HISS's differed from the RPA's by 2 and 4% of it (root mean squares).", "lab_check": "No energy or level of this defect in an amorphous film was compared with a measurement, so those and their trends with composition are unchecked. In crystals, the enthalpies of making Zn₃N₂, GaN and InN from their metals' oxides and N₂, with O₂ given off, were compared with measured ones, at 298 K and with r²SCAN's harmonic modes. HSE06's were 8% too low (0.39 eV for each N; a root mean square), which misses our bar of 0.2 eV, DD-PBE0's 8%, r²SCAN's 6% and HISS's 3%. HSE06's changes between metals were off by 22% of the measured changes, within our bar of 50%. In crystalline ZnO, the (0/−1) level's depth under the conduction edge was compared with a measured optical threshold. HSE06's was 45% too shallow (0.95 eV), which misses our bar of 0.3 eV, r²SCAN's 72%, DD-PBE0's 30% and HISS's 27%, though a threshold can overstate a level's depth. There HSE06 puts most of the neutral form's hole on N, as is observed. The level's change between oxides is unchecked. HSE06's gap of amorphous InGaZnO₄ is 21% under measured ones, and DD-PBE0's and HISS's are 8 to 9% over.", "cell": {"atoms": "In32 Ga16 Zn24 O96", "side_Å": 13.03, "film's_density_g/cm³": 6.04}, "site": "cell 6, site 152 (InGaZn2), an O that was chosen at random, apart from its cell's others", "that_O_in_the_perfect_film": {"its_metals_(and_how_many_O_each_has)": "Ga at 1.82 Å (4 O), Zn at 1.97 Å (4 O), Zn at 2.02 Å (5 O), In at 2.26 Å (6 O)", "Bader_charge_e": -1.3, "electron's_potential_energy_over_the_mean_at_O_eV": -0.14, "atoms_within_3.5_Å_of_it_xyz": "O 0.00 0.00 0.00; Ga 0.23 -1.33 -1.23; Zn -1.48 1.23 -0.46; Zn -0.13 -1.27 1.56; In 1.37 1.49 1.02; O -0.63 2.47 0.79; O 0.29 0.55 2.67; O -0.62 -2.71 -0.26; O 1.86 -1.55 1.66; O 1.97 -1.59 -1.58; O 2.34 1.74 -0.76; O -0.97 -1.27 -2.62; O -2.98 0.38 -1.17; Zn 2.99 -1.75 0.11"}, "cell's_gap_eV": {"r²SCAN": 1.01, "HSE06": 2.14, "DD-PBE0": 3.0, "HISS": 3.04, "HSE06, relaxed": 2.21}, "calculated_static_permittivity_in_the_correction": 13.1, "charges": [{"charge": "+1", "starting_structures": "33, of which 2 shared their charge with a band, or had no bond to hold it", "it_is": "N bonded to an O", "bonds": ["O–N at 1.541 Å"], "its_anions": [{"atom": "O", "its_metals_(and_how_many_O_each_has)": "Zn at 1.97 Å (4 O), Zn at 2.09 Å (4 O)", "Bader_charge_e": -0.9}, {"atom": "N", "its_metals_(and_how_many_O_each_has)": "Ga at 1.88 Å (3 O), Zn at 1.95 Å (3 O), In at 2.19 Å (5 O)", "Bader_charge_e": -0.9}], "from_the_chosen_site_Å": 1.69, "film's_change": {"furthest_move": "Zn by 0.90 Å", "move_over_0.5_Å": "1 Zn and 1 O", "bonds_broken": "2 In–O and 1 Zn–O", "bonds_made": "2 In–O and 1 Zn–O"}, "atoms_within_3.5_Å_xyz": "O 0.55 -0.41 0.35; N -0.55 0.41 -0.35; Ga -0.83 -0.56 -1.94; Zn -2.02 0.13 0.90; Zn 1.98 -0.79 -0.95; In 0.26 2.38 0.14; O -0.93 1.60 1.96; Zn 0.89 -2.22 1.34; O 0.85 -0.88 -2.52; O -1.83 -1.95 -1.21; O 1.96 1.76 1.37; In 0.83 0.76 2.85; O -2.26 -1.53 1.82; O 1.29 2.64 -1.63; O 0.61 -1.35 3.09", "its_own_atoms'_wavenumbers_cm⁻¹": [741, 720, 559, 420, 297, 259], "highest_filled_Kohn–Sham_level,_where_it's_over_the_valence_edge_and_lies_at_the_defect,_from_the_conduction_edge_eV": {"r²SCAN": -0.83, "HSE06": -1.84, "DD-PBE0": -2.69, "HISS": -2.69, "HSE06, relaxed": -1.75}, "formation_energy_eV": {"r²SCAN": 5.8, "HSE06": 5.95, "DD-PBE0": 6.35, "HISS": 6.58, "HSE06, relaxed": 5.98}, "of_which_the_images'_correction_in_r²SCAN_eV": 0.08, "to_add_for_a_free_energy_eV": {"against": "1 bar of N₂ and 0.2 bar of O₂", "100 °C": -0.08}}, {"charge": "0", "starting_structures": "7, of which 1 shared their charge with a band, or had no bond to hold it", "its_anions": [{"atom": "N", "its_metals_(and_how_many_O_each_has)": "Ga at 1.86 Å (3 O), Zn at 1.96 Å (4 O), Zn at 2.00 Å (3 O), In at 2.23 Å (5 O)", "Bader_charge_e": -1.28, "spin": 0.5}], "atoms_with_at_least_0.1_of_the_hole's_spin": [{"atom": "N", "its_metals_(and_how_many_O_each_has)": "Ga at 1.86 Å (3 O), Zn at 1.96 Å (4 O), Zn at 2.00 Å (3 O), In at 2.23 Å (5 O)", "Bader_charge_e": -1.28, "spin": 0.5, "is_the_defect's_own_atom": true}, {"atom": "O", "its_metals_(and_how_many_O_each_has)": "Zn at 1.95 Å (4 O), Zn at 1.96 Å (4 O), Zn at 2.01 Å (4 O), In at 2.33 Å (6 O)", "Bader_charge_e": -1.25, "spin": 0.1, "from_the_first_Å": 2.84, "is_the_defect's_own_atom": false}], "from_the_chosen_site_Å": 0.15, "film's_change": {"furthest_move": "Zn by 0.78 Å", "move_over_0.5_Å": "1 Zn", "bonds_made": "1 In–O, 1 Ga–O and 1 Zn–O"}, "atoms_within_3.5_Å_xyz": "N 0.00 0.00 0.00; Ga 0.24 -1.30 -1.31; Zn -0.12 -1.28 1.48; Zn -1.69 1.07 0.13; In 1.45 1.45 0.86; O -0.49 2.50 0.83; O 0.37 0.50 2.63; O 1.87 -1.54 1.48; O -0.57 -2.79 -0.44; O 1.97 -1.63 -1.73; O -0.96 -1.25 -2.73; O 2.47 1.75 -0.90; O -2.92 0.48 -1.17; Zn 3.03 -1.75 -0.07", "formation_energy_eV": {"r²SCAN": 4.89, "HSE06": 5.14, "DD-PBE0": 5.17, "HISS": 5.34, "HSE06, relaxed": 5.14}}, {"charge": "−1", "starting_structures": "25", "it_is": "a nitride ion", "its_anions": [{"atom": "N", "its_metals_(and_how_many_O_each_has)": "Ga at 1.82 Å (3 O), Zn at 1.89 Å (2 O), Zn at 1.93 Å (3 O), In at 2.15 Å (5 O)", "Bader_charge_e": -1.56}], "from_the_chosen_site_Å": 0.11, "film's_change": {"furthest_move": "Zn by 0.38 Å"}, "atoms_within_3.5_Å_xyz": "N 0.00 0.00 0.00; Ga 0.19 -1.27 -1.29; Zn -1.57 1.02 -0.25; Zn -0.14 -1.20 1.50; In 1.34 1.43 0.89; O -0.67 2.49 0.84; O 0.34 0.60 2.72; O -0.65 -2.79 -0.46; O 1.91 -1.57 1.64; O 1.93 -1.66 -1.69; O 2.39 1.82 -0.85; O -1.01 -1.24 -2.72; O -3.09 0.55 -1.24; Zn 2.94 -1.75 0.01", "its_own_atoms'_wavenumbers_cm⁻¹": [786, 610, 492], "highest_filled_Kohn–Sham_level,_where_it's_over_the_valence_edge_and_lies_at_the_defect,_from_the_conduction_edge_eV": {"r²SCAN": -0.51, "HSE06": -1.49, "DD-PBE0": -2.32, "HISS": -2.24, "HSE06, relaxed": -1.57}, "formation_energy_eV": {"r²SCAN": 4.39, "HSE06": 4.14, "DD-PBE0": 3.79, "HISS": 3.91, "HSE06, relaxed": 4.1}, "of_which_the_images'_correction_in_r²SCAN_eV": 0.13, "to_add_for_a_free_energy_eV": {"against": "1 bar of N₂ and 0.2 bar of O₂", "100 °C": -0.04}}], "between_the_charges'_forms_in_r²SCAN_Å": {"+1 and 0": 1.7, "+1 and −1": 1.6, "0 and −1": 0.1}, "levels_from_the_conduction_edge_eV": {"(+1/−1)": {"r²SCAN": -0.7, "HSE06": -0.9, "DD-PBE0": -1.28, "HISS": -1.34, "HSE06, relaxed": -0.94}, "(+1/0)": {"r²SCAN": -0.91, "HSE06": -0.81, "DD-PBE0": -1.18, "HISS": -1.25, "HSE06, relaxed": -0.84}, "(0/−1)": {"r²SCAN": -0.5, "HSE06": -0.99, "DD-PBE0": -1.38, "HISS": -1.43, "HSE06, relaxed": -1.04}}, "those_levels_over_the_valence_edge_eV": {"(+1/−1)": {"r²SCAN": 0.31, "HSE06": 1.24, "DD-PBE0": 1.72, "HISS": 1.71, "HSE06, relaxed": 1.27}, "(+1/0)": {"r²SCAN": 0.11, "HSE06": 1.33, "DD-PBE0": 1.82, "HISS": 1.8, "HSE06, relaxed": 1.37}, "(0/−1)": {"r²SCAN": 0.51, "HSE06": 1.14, "DD-PBE0": 1.62, "HISS": 1.62, "HSE06, relaxed": 1.17}}, "correlation_energy_U,_the_second_electron's_level_less_the_first's_eV": {"r²SCAN": 0.4, "HSE06": -0.19, "DD-PBE0": -0.2, "HISS": -0.18, "HSE06, relaxed": -0.2}, "stablest_of_these_charges_at_the_conduction_edge,_before_any_hop": {"r²SCAN": "−1", "HSE06": "−1", "DD-PBE0": "−1", "HISS": "−1", "HSE06, relaxed": "−1"}, "those_methods_agree_on_it": true, "formation_energy_of_this_site's_bare_vacancy,_before_any_settling_elsewhere,_by_charge_eV": {"+2": {"r²SCAN": 2.91, "HSE06": 3.16, "DD-PBE0": 3.92, "HISS": 4.24, "HSE06, relaxed": 3.28}, "0": {"r²SCAN": 3.79, "HSE06": 3.64, "DD-PBE0": 3.69, "HISS": 4.12, "HSE06, relaxed": 3.62}}, "energy_of_filling_it_from_½N₂,_with_electrons_at_the_conduction_edge_eV": {"from charge 0 to −1": {"r²SCAN": 0.6, "HSE06": 0.5, "DD-PBE0": 0.1, "HISS": -0.21, "HSE06, relaxed": 0.48}, "from charge +2 to −1": {"r²SCAN": 1.48, "HSE06": 0.98, "DD-PBE0": -0.13, "HISS": -0.33, "HSE06, relaxed": 0.82}}, "note_on_the_runs": "A run of rough relaxations has up to four, with the time of all and the steps of the longest.", "run_times": ["rough r²SCAN relaxations of a search, in our DFT code, 26 runs (168 atoms): 130 to 1,206 s each on 4 vCPUs (AMD EPYC, Intel Xeon).", "relaxations with a learned potential, and not DFT, 2 runs (168 atoms): 7 to 10 s each on one shared H100.", "r²SCAN relaxation and single point, in our DFT code, 5 runs (168 atoms): 211 to 648 s each on 8 vCPUs (AMD EPYC, Intel Xeon).", "single points in HSE06, DD-PBE0, HISS, with the search for lower states, in our DFT code, 3 runs (168 atoms): 42 to 119 s each on one H100.", "HSE06 relaxation and single point, in our DFT code, 4 runs (168 atoms): 25 to 63 s each on one H100.", "r²SCAN force constants by finite differences, in our DFT code, 3 runs (168 atoms): 266 to 887 s each on 8 vCPUs (AMD EPYC, Intel Xeon).", "the molecule N₂ in each method, with its modes, in our DFT code (2 atoms): 489 s on 8 vCPUs (Intel Xeon).", "the molecule O₂ in each method, in our DFT code (2 atoms): 291 s on 8 vCPUs (AMD EPYC).", "rough r²SCAN relaxations of a search, in our DFT code (168 atoms): 51 s on 8 vCPUs (AMD EPYC).", "single points in HSE06, DD-PBE0, HISS, with the search for lower states, in our DFT code (168 atoms): 53 s on one H200.", "single points in r²SCAN, HSE06, DD-PBE0, HISS, with the search for lower states, in our DFT code (168 atoms): 136 s on one H200.", "single points in HSE06, with the search for lower states, in our DFT code (168 atoms): 36 s on one H200."]}